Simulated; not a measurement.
{"formula": "KCuP2Se5", "space_group": "P2_1/c", "property": "effective masses", "method": {"name": "r²SCAN+rVV10 without spin–orbit coupling or phonons, as the bare bands' conductivity masses, averaged over each edge's carriers at 300 K", "program": "The DFT code and BoltzTraP2 26.3.1", "known_error": "In our tests against HSE06 with spin–orbit coupling, r²SCAN's mean masses were 8% off for the electrons of 12 semiconductors and 13% off for the holes of nine, which were mostly too light."}, "notes": ["A carrier's mass is the harmonic mean over directions.", "The distance to the next band is the least at one k-point, among the states within 0.1 eV of the edge.", "Coordinates of k are in the reciprocal axes of the conventional cell.", "The remaining notes are on the crystal's structure and ground state.", "r²SCAN+rVV10 puts Cu's and Ag's filled d levels too high, so such a compound's gap is typically 0.6 to 1.1 eV too narrow, and can close."], "values": {"electron_mass_mₑ": 1.6, "electron_masses_by_direction_mₑ": {"along b": 0.96, "at 5° from c": 1.5, "at 5° from the normal to the bc plane": 7.8}, "electron_density_of_states_mass_mₑ": 4.1, "effective_density_of_conduction_states_at_300_K_per_cm3": 2.1e+20, "conduction_bottom_at": "near k = (0.28, 0.12, 0.04)", "distance_to_the_next_conduction_band_eV": 0.0, "hole_mass_mₑ": 2.6, "hole_masses_by_direction_mₑ": {"at 11° from the normal to the bc plane": 2.1, "along b": 2.1, "at 11° from c": 5.5}, "hole_density_of_states_mass_mₑ": 2.6, "effective_density_of_valence_states_at_300_K_per_cm3": 1e+20, "valence_top_at": "zone-boundary point k = (0.5, 0, 0)", "distance_to_the_next_valence_band_eV": 0.0}, "structure": {"cell": {"a": 10.588, "b": 7.721, "c": 13.062, "beta": 120.96}, "sites": [["K", "4e", 0.1201, 0.1314, 0.2217], ["Cu", "4e", 0.3578, 0.6618, 0.1698], ["P", "4e", 0.305, 0.6542, 0.4205], ["P", "4e", 0.3262, 0.0657, 0.042], ["Se", "4e", 0.115, 0.1871, 0.963], ["Se", "4e", 0.1956, 0.5661, 0.2386], ["Se", "4e", 0.2056, 0.6298, 0.9597], ["Se", "4e", 0.4277, 0.5324, 0.7258], ["Se", "4e", 0.4613, 0.2414, 0.5049]], "relaxed_in": "r²SCAN+rVV10", "starting_structure": "a calculated one from the Materials Project"}, "ground_state": {"method": "r²SCAN+rVV10", "program": "dft", "energy_above_hull_meV_per_atom": 0, "magnetic_order": "none"}, "run_times": {"this_property": ["r²SCAN+rVV10 single point with band energies, 7 runs (36 atoms, 12 k-points): from 13 s (bands at 1 k-point) to 9.4 min (bands at 320 k-points) on 16 vCPUs, summing to 22 min.", "BoltzTraP2, band interpolation and Boltzmann transport (36 atoms, 12 bands, 655 irreducible k-points): 10 s on 4 vCPUs (Intel Xeon).", "Together these used 5.9 vCPU-hours."]}}